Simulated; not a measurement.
{"title": "HCl turning OH into H₂O, with H₂O as the proton's relay, on hydroxylated β-Ga₂O₃(010), with 5.8 terminal OH and 5.8 bridging OH per nm²", "sort": "an anion's removal by an acid", "process": "chemical etching, by neutral molecules or atoms in a vacuum, with no ions, light or solvent", "equation": "*Ga + *OH + HCl(g) + H₂O(g) → *Ga–Cl + H₂O(g) + H₂O(g)", "notation": "A star marks an atom that is bound to the rest of the solid, a dot a dangling bond, and (g) one molecule or atom in the gas.", "surface": "hydroxylated β-Ga₂O₃(010), with 5.8 terminal OH and 5.8 bridging OH per nm².", "molecules": ["HCl, hydrogen chloride", "H₂O, water"], "series": [{"series": "A molecule parts over two of the surface's atoms (the proton's relay: H₂O; the surface: hydroxylated β-Ga₂O₃(010), with 5.8 terminal OH and 5.8 bridging OH per nm²; the atoms to which its halves are drawn: Ga and OH)", "what_changes": "the etchant", "here": "HCl"}, {"series": "A molecule parts over two of the surface's atoms (the etchant: HCl; the surface: hydroxylated β-Ga₂O₃(010), with 5.8 terminal OH and 5.8 bridging OH per nm²; the atoms to which its halves are drawn: Ga and OH)", "what_changes": "the proton's relay", "here": "H₂O"}, {"series": "A molecule parts over two of the surface's atoms (the etchant: HCl; the proton's relay: H₂O; the atoms to which its halves are drawn: a cation and OH)", "what_changes": "the surface and its site", "here": "hydroxylated β-Ga₂O₃(010), with 5.8 terminal OH and 5.8 bridging OH per nm²; Ga and OH"}], "method": {"slab": "The slab was cut from the bulk crystal, with 6 planes, of which the lowest 2 are held. Water was split on it, at places that were sought with the learned potential PET-MAD and ranked in r²SCAN+rVV10. Its back has the same ending, which is held too. For this record DFT relaxed all but the 64 held atoms of the slab's 168 (Ga₄₈H₃₂O₈₈), in a periodic cell of 11.59 by 12.21 Å at 104° (1.37 nm²) that is 27.5 Å high. The cell's sides and the held atoms' places were set beforehand, with our DFT code, another plane-wave PAW code.", "dft": "Plane-wave PAW DFT in VASP 6.6.1, with a cutoff of 500 eV, the Γ point alone, Gaussian smearing of 0.01 eV and a dipole correction. Each gas is one molecule in a box, at the same cutoff. The PAW datasets are VASP's Cl_h, Ga_d, H_GW and O_GW_new, whose projectors are applied in real space on slabs. Structures were converged on r²SCAN+rVV10's own forces, to 0.03 eV/Å unless a doubt says otherwise, by our optimiser, in which a learned potential only chooses the next point. Each energy is then a single point from a fresh start, with its total moment held at a whole number. Where a closed shell on a slab had orbitals that polarise easily, or a narrow gap, a start with opposed moments was tried too, and a triplet if that won, if the gap was narrow or, in r²SCAN+rVV10, if one atom had filled and empty levels close together. A molecule with a small gap was tried at other total moments. Other methods began from r²SCAN+rVV10's moments, and on a slab kept an open shell's total. The lowest state is given, and that search can miss a lower one. The values in HSE06-D3(BJ), rev-vdW-DF2 and RPBE are such single points on r²SCAN+rVV10's structures, and not those methods' own minima or saddles. RPBE has no dispersion term, so can put a state that dispersion binds, as it does a large adsorbed molecule, far too high. Short launches in RPBE start each run, seed its spins, and print the charges of r²SCAN+rVV10's orbitals, which they then hold still. Their energies and forces, of which VASP can warn, aren't used. HSE06's exact exchange is on VASP's coarser grid (PRECFOCK = Fast), which by an estimate puts about 1% of such cases off by 0.02 to 0.05 eV, or over 10% of a small value.", "search": "Paths were searched with the potential PET-MAD (PET-MAD-S 1.6, learned from r²SCAN without spin), with D3(BJ) added. From 16 choices of reacting atoms it relaxed 179 poses with the bonds half made, tried to climb from 36 of them to saddles, and drove the bonds from 16 other starts, and found 7 paths, repeats included. The choices were of these sorts: over two bonded atoms; over two atoms that aren't bonded. One of the lowest paths was then tried in DFT. A lower path, or another reaction altogether, may exist. Any barrier between the gas and the path's start wasn't searched for in DFT. Beside those counts, a second search from 40 new starts, with another learned potential, offered DFT two further paths. The lowest product was also sought by a second search, from new starts.", "zero_point_terms": "They are harmonic, from the vibrations of 18 atoms at and around the reacting bonds, with all the others held. DFT's are from central differences of 0.03 Å, which soften the turning of an X–H, so that a free H₂'s or HF's reads up to about 200i cm⁻¹. "}, "known_errors": ["This sort of step hasn't been checked against measurements. Where 17 saddles from the same search were set against experiments, mostly for small molecules on silicon and metals, r²SCAN+rVV10's energy from the gas was off by 0.38 eV on average (70% of their mean size), and too low in 16. These checks, and any counts of repeated searches, are from calculations in our DFT code, another code. The quickest 26 of 28 steps that were searched afresh in both codes had the same sort of outcome, though in one a search found only a part of the path. Their r²SCAN+rVV10 barriers and other energies differed by a mean 0.018 eV (under 2%), and by at most 0.05 eV but for two reaction energies (0.13 and 0.28 eV), whose searches probably found different products. The other 2 weren't compared.", "In a random 44 steps with a whole barrier, a harder search from another seed moved that by a mean 0.04 eV (3%), and lowered no highest saddle by over 0.05 eV, but in two it found only a barrier 0.3 or 0.5 eV (5 or 48%) higher. Of eight with a partial or stray path, it lowered one by 1.05 eV (75% of those barriers' mean). Of 11 with no barrier, it gave a saddle in one. ", "Energies are electronic ones, extrapolated to no smearing, with no zero-point, thermal or entropy terms and no spin–orbit coupling. They hold for this slab and coverage, and the slab's size wasn't varied for this case."], "reacting_bonds": {"mechanism_searched": "The molecule's Cl goes to Ga. Its H goes to OH, which leaves as H₂O. The proton goes by way of H₂O, which takes it and gives up one of its own.", "site_and_mechanism": "over two atoms that aren't bonded", "bonds_to_form": ["Ga125–Cl169", "O171–H170", "O155–H172"], "bonds_to_break": ["Cl169–H170", "O171–H172"], "bonds_free_to_break_or_stay": ["O155–Ga127"]}, "outcome": "No barrier was found along this path. DFT followed it downhill to the reacted state. It starts 0.66 eV below the reactants apart, with the gas's nearest atom 2.5 Å from one of the surface's. The gas can also stay whole, as the adsorbed complex, and the barrier from that is unknown. The step's largest rise is from the path's end to the products apart.", "values": [{"quantity": "barrier from the path's start to its end", "definition": "No saddle was found, in r²SCAN+rVV10. The other methods didn't test that.", "eV": {"r²SCAN+rVV10": 0.0}}, {"quantity": "largest rise", "definition": "Each method's own largest rise from one state to a later one, between the reactants and the products, among the states that it calculated. In r²SCAN+rVV10 it's from the path's end to the products apart. In r²SCAN+rVV10 its surface after the step lies 0.62 eV above the lowest product found, so a better way to the gas may need up to that much less.", "eV": {"r²SCAN+rVV10": 2.09, "HSE06-D3(BJ)": 1.88, "rev-vdW-DF2": 1.81, "RPBE": 0.89}, "agreement": "The slab's 3 methods with dispersion span 0.28 eV, or 13% of r²SCAN+rVV10's value.", "zero_point_term_to_add_eV": {"r²SCAN+rVV10": -0.22}}, {"quantity": "adsorption energy", "definition": "The energy of the adsorbed complex less that of the reactants apart. It's negative where the gas binds, before it reacts. Only places near the reacting sites were searched.", "eV": {"r²SCAN+rVV10": -1.36, "HSE06-D3(BJ)": -1.15, "rev-vdW-DF2": -1.12, "RPBE": -0.07}, "agreement": "The slab's 3 methods with dispersion agree on the sign, and span 0.24 eV, or 18% of r²SCAN+rVV10's value. RPBE, without dispersion, has the same sign as r²SCAN+rVV10.", "zero_point_term_to_add_eV": {"r²SCAN+rVV10": 0.17}}, {"quantity": "reaction energy", "definition": "The energy of the products apart less that of the reactants apart. It's negative where the step releases energy. The surface after was relaxed from this path's end, and may not be in its lowest form.", "eV": {"r²SCAN+rVV10": 0.01, "HSE06-D3(BJ)": -0.07, "rev-vdW-DF2": -0.02, "RPBE": 0.05}, "agreement": "The slab's 3 methods with dispersion lie on both sides of zero, and span 0.08 eV.", "zero_point_term_to_add_eV": {"r²SCAN+rVV10": 0.04}}, {"quantity": "reaction energy to the lowest product found", "definition": "The same equation's energy, to the lowest product of a separate search over sites and conformers, which a learned potential proposed and DFT relaxed. No path to that product was calculated. This case's series take this value. Its route or site: over two bonded atoms. In it Ga125 is bonded to O105, O132, O137, O113 and Cl169; Cl169 is bonded to Ga125.", "eV": {"r²SCAN+rVV10": -0.61, "HSE06-D3(BJ)": -0.7, "rev-vdW-DF2": -0.56, "RPBE": -0.54}, "agreement": "The slab's 3 methods with dispersion agree on the sign, and span 0.14 eV, or 23% of r²SCAN+rVV10's value. RPBE, without dispersion, has the same sign as r²SCAN+rVV10."}, {"quantity": "reaction energy before anything leaves", "definition": "The energy of the path's end less that of the reactants apart.", "eV": {"r²SCAN+rVV10": -2.08, "HSE06-D3(BJ)": -1.94, "rev-vdW-DF2": -1.84, "RPBE": -0.84}, "agreement": "The slab's 3 methods with dispersion agree on the sign, and span 0.24 eV, or 12% of r²SCAN+rVV10's value. RPBE, without dispersion, has the same sign as r²SCAN+rVV10.", "zero_point_term_to_add_eV": {"r²SCAN+rVV10": 0.26}}, {"quantity": "desorption energy of what leaves", "definition": "The energy of the products apart less that of the path's end. It includes the surface's relaxation afterwards, and no barrier to it was searched for. In r²SCAN+rVV10 its surface after the step lies 0.62 eV above the lowest product found, so a better way to the gas may need up to that much less.", "eV": {"r²SCAN+rVV10": 2.09, "HSE06-D3(BJ)": 1.88, "rev-vdW-DF2": 1.81, "RPBE": 0.89}, "agreement": "The slab's 3 methods with dispersion agree on the sign, and span 0.28 eV, or 13% of r²SCAN+rVV10's value. RPBE, without dispersion, has the same sign as r²SCAN+rVV10.", "zero_point_term_to_add_eV": {"r²SCAN+rVV10": -0.22}}], "notes": ["DFT's first path had no barrier, and ended on the surface, before anything left, at -2.08 eV from the reactants apart in r²SCAN+rVV10. It then tried the proposed paths whose products the potential put lower. That gave no path, so this record gives the first."], "states": {"about": "All of these are r²SCAN+rVV10's, unless a key names another method. An atom's number is its place in the cell, and a bonded neighbour is any atom within about 1.3 times the sum of the covalent radii, which at a saddle can be a mere contact. Energies count from the surface before the step, with any arriving gas far away. Stiff vibrations are the harmonic ones above 1300 cm⁻¹, of the atoms around the reacting bonds alone. A slab's gap and edges are those of the whole thin slab at its k-points, surface states and underside included, so they aren't the material's own. Where a molecule has no bound empty level, its LUMO is a state of its box. The dipole is the whole cell's, and is positive where its positive end is on top. Bader's charges are from VASP's smooth valence density, in basins that critic2 found, and in tests lay up to 0.23 e from those of our DFT code (about 6% of Si's, and 10% of H's). ", "in_order": [{"state": "the surface before the step", "is": "a minimum", "lengths_Å": {"O155–Ga127": 1.87}, "stiff_vibrations_per_cm": [3797], "bonded_neighbours_Å": {"Ga125": "O105 1.87, O132 1.89, O153 1.90, O137 1.93, O113 2.07", "Ga127": "O155 1.87, O129 1.88, O107 1.88, O135 1.94, O112 2.06", "O155": "H161 0.96, Ga127 1.87"}, "bader_charges_e": {"Ga125": 1.95, "Ga127": 1.96, "O155": -1.29}, "gap_eV": {"r²SCAN+rVV10": 3.4, "HSE06-D3(BJ)": 4.62}, "band_edges_from_the_vacuum_eV": {"r²SCAN+rVV10": {"highest_filled": -6.92, "lowest_empty": -3.52}, "HSE06-D3(BJ)": {"highest_filled": -7.8, "lowest_empty": -3.18}}, "dipole_e_Å": -0.06}, {"state": "the first arriving gas", "is": "a molecule of HCl", "lengths_Å": {"Cl169–H170": 1.28}, "stiff_vibrations_per_cm": [2979], "bonded_neighbours_Å": {"Cl169": "H170 1.28", "H170": "Cl169 1.28"}, "bader_charges_e": {"Cl169": -0.3, "H170": 0.3}, "homo_lumo_gap_eV": {"r²SCAN+rVV10": 7.79, "HSE06-D3(BJ)": 8.3}}, {"state": "the second arriving gas", "is": "a molecule of H₂O", "lengths_Å": {"O171–H172": 0.96}, "stiff_vibrations_per_cm": [1629, 3778, 3882], "bonded_neighbours_Å": {"O171": "H172 0.96, H173 0.96", "H172": "O171 0.96"}, "bader_charges_e": {"O171": -1.25, "H172": 0.62}, "homo_lumo_gap_eV": {"r²SCAN+rVV10": 7.19, "HSE06-D3(BJ)": 7.95}}, {"state": "the adsorbed complex", "is": "a minimum off the path, the lowest that was found with the gas whole, which may lie at another site", "energy_eV": -1.36, "lengths_Å": {"O171–H170": 1.96, "Cl169–H170": 1.3, "O171–H172": 0.97, "O171–Ga127": 2.21, "H173–O140": 1.89}, "stiff_vibrations_per_cm": [1630, 2651, 3367, 3730, 3739], "bonded_neighbours_Å": {"Ga127": "O155 1.89, O129 1.91, O107 1.93, O135 1.95, O112 2.08, O171 2.21", "O140": "H152 1.01, Ga143 1.90, Ga120 2.03", "Cl169": "H170 1.30", "H170": "Cl169 1.30", "O171": "H172 0.97, H173 0.99, Ga127 2.21", "H172": "O171 0.97", "H173": "O171 0.99"}, "bader_charges_e": {"Ga127": 1.99, "O140": -1.32, "Cl169": -0.39, "H170": 0.39, "O171": -1.31, "H172": 0.67, "H173": 0.69, "sum over the atoms from the gas": 0.04}, "gap_eV": {"r²SCAN+rVV10": 3.43, "HSE06-D3(BJ)": 4.65}, "dipole_e_Å": -0.03, "other_bonds_since_the_reactants": "Ga127–O171 formed"}, {"state": "the path's start", "is": "no minimum, but the point from which DFT's free relaxation began, as the potential's search placed it", "energy_eV": -0.66, "lengths_Å": {"Ga125–Cl169": 4.1, "O171–H170": 1.67, "O155–H172": 3.08, "Cl169–H170": 1.33, "O171–H172": 0.97, "O155–Ga127": 1.88}}, {"state": "the path's end", "is": "a minimum", "energy_eV": -2.08, "lengths_Å": {"Ga125–Cl169": 2.39, "O171–H170": 0.99, "O155–H172": 1.01, "Cl169–H170": 2.1, "O171–H172": 1.59, "O155–Ga127": 1.98}, "stiff_vibrations_per_cm": [1616, 1662, 2944, 3314, 3352, 3819], "bonded_neighbours_Å": {"Ga125": "O132 1.90, O153 1.94, O105 1.94, O137 2.01, O113 2.17, Cl169 2.39", "Ga127": "O107 1.86, O129 1.86, O135 1.89, O155 1.98, O112 2.02", "O155": "H161 0.99, H172 1.01, Ga127 1.98", "Cl169": "Ga125 2.39", "H170": "O171 0.99", "O171": "H173 0.96, H170 0.99", "H172": "O155 1.01"}, "bader_charges_e": {"Ga125": 1.94, "Ga127": 1.98, "O155": -1.35, "Cl169": -0.69, "H170": 0.68, "O171": -1.3, "H172": 0.71}, "gap_eV": {"r²SCAN+rVV10": 3.41, "HSE06-D3(BJ)": 4.58}, "dipole_e_Å": 0.05}, {"state": "the surface after the step", "is": "a minimum", "lengths_Å": {"Ga125–Cl169": 2.31}, "bonded_neighbours_Å": {"Ga125": "O132 1.91, O153 1.96, O105 1.96, O137 2.05, O113 2.16, Cl169 2.31", "Ga127": "O129 1.82, O135 1.84, O107 1.84, O112 1.91", "Cl169": "Ga125 2.31"}, "bader_charges_e": {"Ga125": 1.93, "Ga127": 1.9, "Cl169": -0.68}, "gap_eV": {"r²SCAN+rVV10": 3.15, "HSE06-D3(BJ)": 4.21}, "band_edges_from_the_vacuum_eV": {"r²SCAN+rVV10": {"highest_filled": -7.06, "lowest_empty": -3.91}, "HSE06-D3(BJ)": {"highest_filled": -7.78, "lowest_empty": -3.57}}, "dipole_e_Å": -0.33}, {"state": "the first leaving gas", "is": "a molecule of H₂O", "lengths_Å": {"O155–H172": 0.96}, "stiff_vibrations_per_cm": [1629, 3777, 3881], "bonded_neighbours_Å": {"O155": "H161 0.96, H172 0.96", "H172": "O155 0.96"}, "bader_charges_e": {"O155": -1.22, "H172": 0.61}, "homo_lumo_gap_eV": {"r²SCAN+rVV10": 7.19, "HSE06-D3(BJ)": 7.96}}, {"state": "the second leaving gas", "is": "a molecule of H₂O", "lengths_Å": {"O171–H170": 0.96}, "stiff_vibrations_per_cm": [1636, 3783, 3885], "bonded_neighbours_Å": {"H170": "O171 0.96", "O171": "H170 0.96, H173 0.96"}, "bader_charges_e": {"H170": 0.62, "O171": -1.23}, "homo_lumo_gap_eV": {"r²SCAN+rVV10": 7.19, "HSE06-D3(BJ)": 7.96}}]}, "structures": {"about": "Positions in Å of the reacting groups and the atoms that hold them, with the vacuum along +z. The minima and saddles are r²SCAN+rVV10's. The slab is periodic in its plane, so two bonded atoms may be printed a cell apart.", "the path's start": "O105 4.29 4.00 14.03; O107 4.37 7.85 14.04; O112 7.03 7.94 14.19; O113 1.64 3.91 14.19; Ga125 3.21 3.99 15.55; Ga127 5.47 7.84 15.57; O129 5.84 9.69 15.62; O132 2.77 2.16 15.67; O135 5.88 5.95 15.67; O137 2.85 5.89 15.70; O153 4.53 4.05 16.91; O155 4.35 7.57 17.05; H161 3.80 8.35 17.18; Cl169 2.31 4.08 19.55; H170 2.82 5.15 20.15; O171 3.58 6.49 20.79; H172 3.92 7.02 20.06; H173 2.99 7.07 21.28", "the path's end": "O105 4.22 4.09 14.13; O107 4.37 7.88 14.04; O112 7.04 7.97 14.16; O113 1.63 3.88 14.17; Ga125 3.13 3.95 15.73; Ga127 5.53 7.89 15.50; O129 5.87 9.72 15.60; O132 2.85 2.08 15.57; O135 5.83 6.04 15.71; O137 2.79 5.94 15.70; O153 4.73 4.05 16.81; O155 4.35 8.03 17.09; H161 3.58 8.58 16.81; Cl169 1.74 3.95 17.68; H170 2.90 5.53 18.43; O171 3.59 6.17 18.72; H172 4.02 7.26 17.64; H173 3.30 6.52 19.56"}, "run_times": ["search for the step's paths with the learned potential PET-MAD and D3(BJ) (173 atoms): 7,222 s on 16 vCPUs (AMD EPYC).", "starts for a second search with the learned potential PET-MAD and D3(BJ) (173 atoms): 623 s on 8 vCPUs (AMD EPYC).", "searches for saddles and their ends with a learned potential, and not DFT (173 atoms): 252 s on one shared H100.", "single points on a second search's paths with the learned potential PET-MAD and D3(BJ) (173 atoms): 289 s on 4 vCPUs (AMD EPYC).", "r²SCAN+rVV10 relaxation in VASP, with the learned potential PET-MAD choosing the steps, 14 runs (167 to 173 atoms): 745 to 3,019 s each on 32 vCPUs (AMD EPYC, Intel Xeon).", "r²SCAN+rVV10 single point in VASP, after a rough start in RPBE, 16 runs (167 to 173 atoms): 600 to 1,685 s each on 32 vCPUs (AMD EPYC, Intel Xeon).", "r²SCAN+rVV10 relaxation of a molecule in VASP, with the learned potential PET-MAD choosing the steps, 6 runs (2 to 3 atoms): 57 to 123 s each on 8 vCPUs (AMD EPYC).", "r²SCAN+rVV10 single point of a molecule in VASP, after a rough start in RPBE, 6 runs (2 to 3 atoms): 88 to 106 s each on 8 vCPUs (AMD EPYC).", "r²SCAN+rVV10 search for saddles and their ends in VASP, with the learned potential PET-MAD choosing the steps, 2 runs (173 atoms): 5,374 to 32,254 s each on 32 vCPUs (AMD EPYC).", "search for the lowest product with the learned potential PET-MAD and D3(BJ), 2 runs (170 to 173 atoms): 408 to 522 s each on 16 vCPUs (Intel Xeon).", "first guesses at the step's saddles with the learned potential PET-MAD and D3(BJ) (170 atoms): 365 s on 16 vCPUs (Intel Xeon).", "relaxations with a learned potential, and not DFT (167 atoms): 36 s on one shared H100.", "checks of the proposed structures with the learned potential PET-MAD and D3(BJ) (170 atoms): 35 s on 8 vCPUs (Intel Xeon).", "relaxations with the learned potential PET-MAD and D3(BJ) (167 atoms): 73 s on 8 vCPUs (AMD EPYC).", "rev-vdW-DF2 single point in VASP, after a rough start in RPBE, 5 runs (167 to 173 atoms): 511 to 1,098 s each on 16 vCPUs (AMD EPYC).", "RPBE single point in VASP, after a rough start in RPBE, 5 runs (167 to 173 atoms): 434 to 774 s each on 16 vCPUs (AMD EPYC).", "HSE06-D3(BJ) single point in VASP, after a rough start in RPBE, 5 runs (167 to 173 atoms): 1,225 to 2,998 s each on 32 vCPUs (AMD EPYC, Intel Xeon).", "rev-vdW-DF2 single point of a molecule in VASP, after a rough start in RPBE, 6 runs (2 to 3 atoms): 30 to 48 s each on 8 vCPUs (AMD EPYC, Intel Xeon).", "RPBE single point of a molecule in VASP, after a rough start in RPBE, 6 runs (2 to 3 atoms): 13 to 26 s each on 8 vCPUs (AMD EPYC, Intel Xeon).", "HSE06-D3(BJ) single point of a molecule in VASP, after a rough start in RPBE, 6 runs (2 to 3 atoms): 21 to 37 s each on 8 vCPUs (AMD EPYC, Intel Xeon).", "r²SCAN+rVV10 force constants by finite differences in VASP, 7 runs (167 to 173 atoms): 9,640 to 45,637 s each on 32 vCPUs (AMD EPYC, Intel Xeon).", "r²SCAN+rVV10 force constants by finite differences in VASP, 6 runs (2 to 3 atoms): 349 to 425 s each on 8 vCPUs (AMD EPYC, Intel Xeon)."]}